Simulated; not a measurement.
{"material": "AuIn₂ on ZnO(10-10)", "family": "contacts to zinc oxide and gallium oxide", "design": {"semiconductor": "ZnO", "face": "(10-10)", "contact": "AuIn2"}, "name": "AuIn₂ on ZnO(10-10)", "semiconductor": "ZnO", "semiconductor_face": "(10-10)", "contact": "AuIn2", "contact_structure": "relaxed from COD 9009001", "contact_space_group": "Fm-3m", "spin": "none, so any magnetic order is left out", "terminating_element": null, "segregated_element": null, "method": "Periodic cells of alternating semiconductor and contact, each with two interfaces and its own orientation of the contact, which takes the strain. The learned potential PET-MAD chose each cell's endings and arrangement. Our DFT code then relaxed all but the semiconductor's middle in r²SCAN (with that build's own PAW datasets, at 540 eV). That build's own runs of the bulk crystals set its energies and levels against tables of the crystals' lattices, energies of formation and HSE06 band edges. Those tables and the comparison with measurements were made beforehand, with older builds of our DFT code. The potential searched the cell twice, on slabs with 6 and with 12 Å of the contact, and the first structure was kept unless the second was over 0.02 J/m² lower by that potential. A barrier joins r²SCAN's Fermi level to the bulk's HSE06 band edges through the electrostatic potential in that middle, with spin–orbit coupling in the valence edge. It and the interface energy are means of the cell's two interfaces. The interface energy is against the bulk semiconductor and the strained contact, whose strain energy is the learned potential's, at the chemical potentials given, which are in the middle of any range that is left free, and against the pure element for any added atoms. That with no reservoir has each cell at the potentials that favour it least, of those that the two crystals allow. A relaxation has settled once its forces are under 0.12 eV/Å and the next step promises under 0.03 eV, or once they are under 0.35 eV/Å and two steps have gained under 0.03 eV.", "check_against_measurements": {"summary": "This method failed its comparison with measurements on such contacts. Against published electron barriers of 28 contacts on ZnO and β-Ga₂O₃, it was 0.57 eV off (root mean square), and 0.28 eV too low on average. The difference between two contacts was 0.75 eV off, which is worse than the 0.25 eV of predicting none, as it makes barriers vary with the metal far more than measured ones do. Compounds and interface energies are unchecked. That comparison came before the search was made to favour stoichiometric faces, and a rerun of most of its cases was still worse than predicting none. The calculated gaps of ZnO and β-Ga₂O₃ are only 2.50 and 4.19 eV, against a measured 3.35 (as quoted in Allen's thesis, University of Canterbury, 2008) and 4.88 (as quoted by Mock et al., Physical Review B 96, 245205, 2017), so hole barriers are probably too low. So these values are this method's, and aren't known to be a real contact's.", "properties": {}}, "notes": ["with one cell, the barrier is that of the arrangement found, and another search could give a different one", "every interface is clean and at 0 K; the search lets the outer 3 to 4 Å of each crystal mix, which for a reactive metal can take up most or all of the contact, as that may be only 11 Å thick", "the search is short and can miss the lowest arrangement, and the barriers have no image lowering or band bending", "the k-mesh is shifted to leave out the zone's centre, so states at a band's very edge aren't sampled; a negative barrier means that the Fermi level lies in the band, and its size is rough", "VASP supplied the band edges' small steps from the k-mesh to the true extrema, and the spin–orbit shift", "in choosing the cells, any more or less O than a stoichiometric face has was priced at whichever end of the semiconductor's range of chemical potentials favours it least"], "caution": "Some of these results are doubtful; see the notes after them.", "electron_barrier_eV": 0.06, "hole_barrier_eV": 2.44, "hse06_band_gap_eV": 2.5, "interface_energy_J_per_m2": 0.98, "interface_energy_with_no_reservoir_J_per_m2": 1.12, "values_are": "means over the cells", "cells_without_a_result": 0, "barrier_standard_error_eV": 0.27, "barrier_standard_error_is": "from the 0.27 eV by which such a contact's cells usually scatter", "chemical_potentials_against_the_elements_eV": {"Zn": -1.64, "O": -1.64, "Au": -0.47, "In": -0.23}, "cells": [{"contact_face": "(100)", "contact_strains_percent": [6.0, -1.4], "area_angstrom2": 67.7, "formula": "Au13In31O64Zn64", "electron_barrier_eV": 0.06, "hole_barrier_eV": 2.44, "interface_energy_J_per_m2": 0.98, "k_mesh": [4, 4, 1], "largest_force_eV_per_angstrom": 0.094, "relaxation_settled": true, "thickest_mixed_layer_angstrom": 0.0, "contact_atoms": 44, "contact_atoms_over_3.6_angstrom_from_the_semiconductors": 30, "structure_from_the_learned_potential": {"lattice_angstrom": [[-6.478, 0.0, 0.0], [-3.239, -10.451, 0.0], [0.156, -2.674, 38.159]], "species": ["In", "In", "In", "In", "In", "In", "Au", "Au", "Au", "In", "In", "In", "In", "Au", "In", "In", "O", "O", "Zn", "Zn", "O", "O", "Zn", "Zn", "O", "Zn", "Zn", "O", "O", "Zn", "Zn", "O", "O", "O", "Zn", "O", "Zn", "Zn", "O", "Zn", "O", "O", "O", "O", "Zn", "Zn", "Zn", "Zn", "Zn", "O", "Zn", "O", "Zn", "O", "Zn", "O", "Zn", "O", "Zn", "O", "Zn", "O", "Zn", "O", "Zn", "O", "Zn", "O", "Zn", "O", "Zn", "O", "Zn", "O", "Zn", "O", "Zn", "O", "Zn", "O", "Zn", "O", "Zn", "O", "Zn", "O", "Zn", "O", "Zn", "O", "Zn", "O", "Zn", "O", "Zn", "O", "Zn", "O", "Zn", "O", "Zn", "O", "Zn", "O", "Zn", "O", "Zn", "O", "Zn", "O", "Zn", "O", "Zn", "Zn", "Zn", "Zn", "O", "O", "O", "O", "Zn", "O", "Zn", "O", "Zn", "O", "Zn", "O", "O", "Zn", "Zn", "Zn", "Zn", "O", "O", "O", "Zn", "Zn", "O", "O", "O", "O", "Zn", "Zn", "In", "In", "Au", "In", "In", "In", "In", "In", "Au", "Au", "In", "In", "In", "In", "In", "In", "Au", "Au", "Au", "In", "In", "In", "In", "In", "In", "Au", "Au", "Au"], "cartesian_positions_angstrom": [[-7.708, -5.012, -15.839], [-1.181, -1.464, -15.859], [-4.452, -4.998, -15.829], [-4.37, -1.414, -15.821], [-4.455, -8.545, -15.744], [-7.645, -8.545, -15.665], [-6.052, -3.154, -14.346], [-2.895, -6.773, -14.221], [-5.929, -10.304, -14.008], [-7.299, -5.164, -12.813], [-4.065, -4.621, -12.744], [-4.644, -1.545, -12.557], [-1.65, -2.195, -12.523], [-3.477, -10.1, -12.452], [-4.984, -7.73, -12.431], [-7.926, -8.212, -12.297], [-4.831, -1.944, -10.321], [-1.602, -2.002, -10.312], [-4.84, -5.248, -10.275], [-8.077, -5.292, -10.26], [-4.869, -7.242, -10.258], [-8.121, -7.292, -10.25], [-8.219, -10.418, -10.207], [-1.633, -0.029, -10.198], [-6.523, -9.845, -9.39], [-6.44, -2.645, -9.388], [-3.239, -2.652, -9.385], [-6.449, -4.624, -9.333], [-3.2, -4.634, -9.328], [-6.483, -7.853, -9.303], [-3.267, -7.836, -9.288], [-3.306, -9.818, -9.232], [-3.232, -2.007, -7.524], [-6.469, -2.016, -7.517], [-3.254, -0.029, -7.462], [-6.48, -7.223, -7.463], [-6.466, -5.237, -7.436], [-3.227, -5.235, -7.427], [-3.246, -7.214, -7.443], [-6.494, -0.046, -7.373], [-8.095, -9.834, -6.537], [-4.891, -9.835, -6.532], [-4.849, -4.598, -6.534], [-1.606, -4.601, -6.534], [-1.616, -2.624, -6.552], [-4.849, -2.621, -6.548], [-8.1, -7.85, -6.518], [-4.865, -7.853, -6.513], [-1.619, -5.222, -4.652], [-8.097, -7.203, -4.672], [-4.858, -5.221, -4.652], [-4.859, -7.202, -4.669], [-8.094, -10.453, -4.648], [-4.858, -1.981, -4.691], [-4.862, -10.456, -4.646], [-1.618, -1.983, -4.694], [-3.239, -7.831, -3.74], [-3.239, -9.811, -3.74], [-6.478, -7.831, -3.74], [-6.478, -9.811, -3.74], [-6.478, -2.605, -3.74], [-6.478, -4.585, -3.74], [-3.239, -2.605, -3.74], [-3.239, -4.585, -3.74], [-6.478, -5.218, -1.87], [-6.478, -7.198, -1.87], [-3.239, -5.218, -1.87], [-3.239, -7.198, -1.87], [-6.478, -10.444, -1.87], [-3.239, -1.973, -1.87], [-3.239, -10.444, -1.87], [-6.478, -1.973, -1.87], [-8.097, -7.831, -0.935], [-8.097, -9.811, -0.935], [-4.858, -7.831, -0.935], [-4.858, -9.811, -0.935], [-4.858, -2.605, -0.935], [-4.858, -4.585, -0.935], [-1.619, -2.605, -0.935], [-1.619, -4.585, -0.935], [-4.858, -5.218, 0.935], [-4.858, -7.198, 0.935], [-1.619, -5.218, 0.935], [-8.097, -7.198, 0.935], [-4.858, -10.444, 0.935], [-1.619, -1.973, 0.935], [-8.097, -10.444, 0.935], [-4.858, -1.973, 0.935], [-6.478, -7.831, 1.87], [-6.478, -9.811, 1.87], [-3.239, -7.831, 1.87], [-3.239, -9.811, 1.87], [-3.239, -2.605, 1.87], [-3.239, -4.585, 1.87], [-6.478, -2.605, 1.87], [-6.478, -4.585, 1.87], [-3.239, -5.218, 3.74], [-3.239, -7.198, 3.74], [-6.478, -5.218, 3.74], [-6.478, -7.198, 3.74], [-3.239, -10.444, 3.74], [-6.478, -1.973, 3.74], [-6.478, -10.444, 3.74], [-3.239, -1.973, 3.74], [-4.857, -7.832, 4.655], [-4.858, -9.813, 4.671], [-8.097, -7.832, 4.656], [-8.098, -9.812, 4.67], [-1.616, -2.612, 4.648], [-1.619, -4.592, 4.687], [-4.862, -2.614, 4.647], [-4.858, -4.593, 4.689], [-4.865, -0.006, 6.516], [-1.62, -0.005, 6.518], [-8.089, -5.232, 6.54], [-4.859, -5.233, 6.544], [-4.839, -7.21, 6.538], [-4.887, -1.989, 6.533], [-8.084, -7.209, 6.542], [-1.612, -1.988, 6.535], [-3.25, -2.646, 7.372], [-6.482, -9.82, 7.443], [-6.46, -7.841, 7.438], [-3.241, -9.831, 7.469], [-3.223, -7.846, 7.448], [-3.234, -4.619, 7.5], [-6.489, -2.63, 7.464], [-6.474, -4.609, 7.511], [-3.292, -1.97, 9.232], [-3.259, 0.014, 9.289], [-6.48, -0.002, 9.314], [-3.212, -5.251, 9.361], [-6.483, -5.254, 9.367], [-6.423, -7.236, 9.339], [-3.203, -7.228, 9.346], [-6.512, -1.997, 9.392], [-4.86, -2.64, 10.192], [-1.728, -2.57, 10.211], [-8.102, -9.824, 10.246], [-4.879, -9.882, 10.26], [-1.605, -4.554, 10.294], [-4.848, -4.614, 10.29], [-8.063, -7.832, 10.286], [-4.826, -7.884, 10.293], [-1.514, -0.385, 12.296], [-8.181, -10.233, 12.422], [-3.567, -2.273, 12.456], [-4.892, -4.972, 12.479], [-1.57, -4.262, 12.529], [-7.183, -7.24, 12.785], [-3.922, -7.862, 12.864], [-5.98, -2.412, 13.925], [-6.043, -9.371, 14.296], [-2.728, -5.881, 14.47], [-1.096, -0.618, 15.872], [-4.288, -0.711, 15.916], [-4.317, -4.129, 15.975], [-7.523, -4.183, 15.979], [-7.55, -7.653, 15.962], [-4.339, -7.683, 15.967], [-2.634, -2.397, 17.576], [-9.147, -9.404, 17.541], [-5.903, -5.951, 17.598], [-4.275, -0.67, 19.162], [-4.285, -7.686, 19.178], [-7.503, -4.165, 19.146], [-7.524, -7.695, 19.172], [-4.269, -4.173, 19.144], [-1.03, -0.674, 19.157], [-5.873, -2.398, 20.735], [-5.908, -9.457, 20.8], [-2.661, -5.908, 20.74]]}, "structure_relaxed_in_r2scan": {"lattice_angstrom": [[-6.478, 0.0, 0.0], [-3.239, -10.451, 0.0], [0.138, -2.707, 38.088]], "species": ["In", "In", "In", "In", "In", "In", "Au", "Au", "Au", "In", "In", "In", "In", "Au", "In", "In", "O", "O", "Zn", "Zn", "O", "O", "Zn", "Zn", "O", "Zn", "Zn", "O", "O", "Zn", "Zn", "O", "O", "O", "Zn", "O", "Zn", "Zn", "O", "Zn", "O", "O", "O", "O", "Zn", "Zn", "Zn", "Zn", "Zn", "O", "Zn", "O", "Zn", "O", "Zn", "O", "Zn", "O", "Zn", "O", "Zn", "O", "Zn", "O", "Zn", "O", "Zn", "O", "Zn", "O", "Zn", "O", "Zn", "O", "Zn", "O", "Zn", "O", "Zn", "O", "Zn", "O", "Zn", "O", "Zn", "O", "Zn", "O", "Zn", "O", "Zn", "O", "Zn", "O", "Zn", "O", "Zn", "O", "Zn", "O", "Zn", "O", "Zn", "O", "Zn", "O", "Zn", "O", "Zn", "O", "Zn", "O", "Zn", "Zn", "Zn", "Zn", "O", "O", "O", "O", "Zn", "O", "Zn", "O", "Zn", "O", "Zn", "O", "O", "Zn", "Zn", "Zn", "Zn", "O", "O", "O", "Zn", "Zn", "O", "O", "O", "O", "Zn", "Zn", "In", "In", "Au", "In", "In", "In", "In", "In", "Au", "Au", "In", "In", "In", "In", "In", "In", "Au", "Au", "Au", "In", "In", "In", "In", "In", "In", "Au", "Au", "Au"], "cartesian_positions_angstrom": [[-7.706, -5.002, -15.797], [-1.212, -1.375, -15.767], [-4.45, -4.968, -15.777], [-4.415, -1.414, -15.79], [-4.436, -8.517, -15.71], [-7.645, -8.524, -15.662], [-6.118, -3.154, -14.308], [-2.859, -6.747, -14.189], [-6.01, -10.231, -13.926], [-7.216, -5.225, -12.78], [-3.973, -4.552, -12.765], [-4.67, -1.569, -12.571], [-1.697, -2.213, -12.556], [-3.536, -10.117, -12.438], [-4.987, -7.642, -12.48], [-7.903, -8.288, -12.362], [-4.834, -1.905, -10.315], [-1.607, -1.992, -10.304], [-4.843, -5.245, -10.302], [-8.076, -5.298, -10.268], [-4.855, -7.234, -10.259], [-8.103, -7.293, -10.252], [-8.223, -10.377, -10.243], [-1.621, -0.028, -10.207], [-6.514, -9.841, -9.39], [-6.443, -2.634, -9.421], [-3.243, -2.641, -9.412], [-6.443, -4.614, -9.329], [-3.203, -4.626, -9.332], [-6.469, -7.844, -9.329], [-3.252, -7.833, -9.317], [-3.304, -9.809, -9.215], [-3.234, -2.001, -7.517], [-6.469, -2.015, -7.51], [-3.253, -0.024, -7.494], [-6.475, -7.218, -7.459], [-6.463, -5.232, -7.461], [-3.228, -5.231, -7.457], [-3.241, -7.207, -7.441], [-6.491, -0.046, -7.39], [-8.09, -9.832, -6.531], [-4.892, -9.835, -6.526], [-4.846, -4.598, -6.529], [-1.606, -4.601, -6.532], [-1.617, -2.623, -6.569], [-4.849, -2.62, -6.562], [-8.096, -7.848, -6.536], [-4.859, -7.853, -6.53], [-1.619, -5.223, -4.668], [-8.096, -7.204, -4.666], [-4.858, -5.223, -4.667], [-4.859, -7.204, -4.664], [-8.093, -10.454, -4.663], [-4.858, -1.982, -4.683], [-4.863, -10.458, -4.66], [-1.619, -1.986, -4.686], [-3.239, -7.831, -3.74], [-3.239, -9.811, -3.74], [-6.478, -7.831, -3.74], [-6.478, -9.811, -3.74], [-6.478, -2.605, -3.74], [-6.478, -4.585, -3.74], [-3.239, -2.605, -3.74], [-3.239, -4.585, -3.74], [-6.478, -5.218, -1.87], [-6.478, -7.198, -1.87], [-3.239, -5.218, -1.87], [-3.239, -7.198, -1.87], [-6.478, -10.444, -1.87], [-3.239, -1.973, -1.87], [-3.239, -10.444, -1.87], [-6.478, -1.973, -1.87], [-8.097, -7.831, -0.935], [-8.097, -9.811, -0.935], [-4.858, -7.831, -0.935], [-4.858, -9.811, -0.935], [-4.858, -2.605, -0.935], [-4.858, -4.585, -0.935], [-1.619, -2.605, -0.935], [-1.619, -4.585, -0.935], [-4.858, -5.218, 0.935], [-4.858, -7.198, 0.935], [-1.619, -5.218, 0.935], [-8.097, -7.198, 0.935], [-4.858, -10.444, 0.935], [-1.619, -1.973, 0.935], [-8.097, -10.444, 0.935], [-4.858, -1.973, 0.935], [-6.478, -7.831, 1.87], [-6.478, -9.811, 1.87], [-3.239, -7.831, 1.87], [-3.239, -9.811, 1.87], [-3.239, -2.605, 1.87], [-3.239, -4.585, 1.87], [-6.478, -2.605, 1.87], [-6.478, -4.585, 1.87], [-3.239, -5.218, 3.74], [-3.239, -7.198, 3.74], [-6.478, -5.218, 3.74], [-6.478, -7.198, 3.74], [-3.239, -10.444, 3.74], [-6.478, -1.973, 3.74], [-6.478, -10.444, 3.74], [-3.239, -1.973, 3.74], [-4.857, -7.833, 4.672], [-4.857, -9.814, 4.662], [-8.097, -7.833, 4.672], [-8.098, -9.814, 4.661], [-1.615, -2.614, 4.664], [-1.619, -4.594, 4.682], [-4.863, -2.617, 4.663], [-4.858, -4.596, 4.684], [-4.855, -0.007, 6.528], [-1.612, -0.003, 6.532], [-8.083, -5.229, 6.561], [-4.854, -5.232, 6.566], [-4.834, -7.208, 6.536], [-4.883, -1.99, 6.528], [-8.076, -7.206, 6.536], [-1.604, -1.988, 6.53], [-3.243, -2.647, 7.396], [-6.474, -9.813, 7.432], [-6.456, -7.837, 7.467], [-3.232, -9.824, 7.456], [-3.215, -7.838, 7.475], [-3.228, -4.618, 7.504], [-6.484, -2.627, 7.495], [-6.47, -4.604, 7.516], [-3.274, -1.966, 9.226], [-3.24, 0.015, 9.306], [-6.456, 0.009, 9.33], [-3.198, -5.237, 9.405], [-6.474, -5.243, 9.409], [-6.407, -7.222, 9.336], [-3.175, -7.214, 9.343], [-6.493, -1.992, 9.391], [-4.839, -2.632, 10.209], [-1.713, -2.533, 10.264], [-8.077, -9.821, 10.24], [-4.856, -9.868, 10.234], [-1.592, -4.52, 10.316], [-4.836, -4.601, 10.313], [-8.042, -7.823, 10.327], [-4.806, -7.876, 10.298], [-1.461, -0.385, 12.319], [-8.176, -10.19, 12.455], [-3.545, -2.253, 12.443], [-4.875, -4.962, 12.535], [-1.537, -4.277, 12.577], [-7.226, -7.228, 12.824], [-3.96, -7.862, 12.851], [-5.988, -2.407, 13.864], [-6.027, -9.371, 14.283], [-2.823, -5.845, 14.45], [-1.112, -0.629, 15.844], [-4.339, -0.663, 15.87], [-4.406, -4.134, 15.968], [-7.552, -4.214, 15.985], [-7.591, -7.621, 15.926], [-4.368, -7.687, 15.947], [-2.696, -2.395, 17.475], [-9.172, -9.402, 17.523], [-5.947, -5.96, 17.615], [-4.284, -0.69, 19.146], [-4.316, -7.673, 19.197], [-7.557, -4.14, 19.145], [-7.565, -7.708, 19.137], [-4.3, -4.151, 19.096], [-1.049, -0.704, 19.091], [-5.906, -2.407, 20.696], [-5.9, -9.473, 20.76], [-2.68, -5.891, 20.727]]}}], "notes_on_the_results": {"notes": ["at electron barriers under 0.37 eV the Fermi level is inside r²SCAN's own conduction band, whose electrons may hold the barrier up", "the search could add or remove atoms at the chemical potentials given, as if from a reservoir, and the interface energy includes what that gained; had the two crystals been their only source, with pure elements left over, the same cells would give 1.12 J/m², or less if those elements reacted in turn"]}, "run_times": ["structure search with the learned potential PET-MAD (169 atoms): 919 s on 16 vCPUs (AMD EPYC).", "structure search with the learned potential PET-MAD (172 atoms): 908 s on 16 vCPUs (AMD EPYC).", "r²SCAN relaxation of a contact's cell in our DFT code (172 atoms): 98 s on 16 vCPUs (AMD EPYC).", "r²SCAN single point of a contact's cell in our DFT code (172 atoms): 90 s on 32 vCPUs (AMD EPYC).", "r²SCAN single point of the bulk semiconductor in our DFT code (4 atoms): 3 s on 16 vCPUs (AMD EPYC).", "r²SCAN single points of the bulk references in our DFT code, 6 runs (1 to 4 atoms): 3 to 8 s each on 8 vCPUs (AMD EPYC, Intel Xeon)."]}